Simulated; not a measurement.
{"formula": "ZnMnS2", "space_group": "P3m1", "property": "dielectric response", "method": {"name": "r²SCAN finite displacements for the vibrations and the Born charges, by forces and Berry phases, and HSE06 perturbation theory for the electronic permittivity, at 0 K, in its magnetic order and averaged over that order's domains", "program": "dft", "known_error": "In our tests of this method on magnetic insulators in which HSE06 gave a value, most of them with a U, the electronic permittivity was typically 5% from the measured one (12 crystals, whose mean errors reached 10%), and the static one typically 7% (15, many measured at room temperature, whose mean errors reached 21%)."}, "notes": ["The indices and the reflectance, at normal incidence, hold well below the gap and above the vibrations, and the polarisability is by Clausius and Mossotti's relation. A single permittivity is a mean over directions, and the single index and the reflectance follow from the mean electronic permittivity. The principal indices are listed lowest first, and the birefringence is their spread.", "Tensors have x along a and y in the plane of a and b, and a Born tensor is that of the atom at its site's listed position, with a row for each direction of the field. An element's sites are numbered in the structure's order.", "The listed frequencies are harmonic, at Γ and transverse, with each degenerate set given once. Stability away from Γ wasn't calculated.", "The static permittivity is for a cell that keeps its shape, so it leaves out any part from a piezoelectric strain.", "The remaining notes are on the crystal's structure and ground state.", "r²SCAN can choose the wrong magnetic order, or give one to a crystal that really has none."], "caution": "Some of these results are doubtful; see the notes after them.", "values": {"static_permittivity": 7.98, "electronic_permittivity": 5.09, "ionic_permittivity": 2.89, "refractive_index": 2.26, "principal_refractive_indices": [2.255, 2.255, 2.26], "birefringence": 0.005, "reflectance_below_the_gap": 0.149, "electronic_polarisability_Å3_per_formula_unit": 11.3, "static_permittivity_tensor": [[7.88, 0, 0], [0, 7.88, 0], [0, 0, 8.17]], "electronic_permittivity_tensor": [[5.08, 0, 0], [0, 5.08, 0], [0, 0, 5.11]], "born_charges_e": [{"site": "Zn", "mean": 2.03, "tensor": [[2.0, 0, 0], [0, 2.0, 0], [0, 0, 2.08]]}, {"site": "Mn", "mean": 1.85, "tensor": [[1.82, 0, 0], [0, 1.82, 0], [0, 0, 1.91]]}, {"site": "S1", "mean": -1.91, "tensor": [[-1.88, 0, 0], [0, -1.88, 0], [0, 0, -1.97]]}, {"site": "S2", "mean": -1.97, "tensor": [[-1.94, 0, 0], [0, -1.94, 0], [0, 0, -2.02]]}], "infrared_active_frequencies_cm-1": [67, 198, 262, 276, 299, 317], "permittivity_that_each_adds": [0.03, 0.05, 1.17, 0.97, 0.66, 0.0], "other_optical_frequencies_cm-1": [], "highest_polar_longitudinal_frequency_cm-1": 348}, "structure": {"cell": {"a": 3.851, "c": 6.393}, "sites": [["Zn", "1a", 0, 0, 0], ["Mn", "1b", "1/3", "2/3", 0.4988], ["S", "1a", 0, 0, 0.6338], ["S", "1b", "1/3", "2/3", 0.1204]], "relaxed_in": "r²SCAN", "starting_structure": "a calculated one from the Materials Project"}, "ground_state": {"method": "r²SCAN", "program": "dft", "energy_above_hull_meV_per_atom": 17, "magnetic_order": "antiferromagnetic"}, "notes_on_the_results": {"notes": ["Those differ slightly, which adds to the error of any difference between the runs, and can by itself fail a check.", "Perturbation theory here doesn't take r²SCAN with spin, so the electronic permittivity is HSE06's, on the same structure. The field's k-mesh was a little too coarse. So HSE06's response is corrected by half of the change that PBEsol+U shows from that mesh to a converged one, since HSE06's electronic permittivity changed by about that share in our tests. Uncorrected, the mean electronic permittivity is 5.01.", "Of the 2.89 that the ions add to the mean permittivity, 1.17 comes from the vibration at 262 cm⁻¹ (kinetic energy 70% S and 29% Zn), 0.97 from that at 276 cm⁻¹ (64% S and 27% Mn) and 0.66 from that at 299 cm⁻¹ (66% S and 34% Mn). The polar vibrations' mean frequency, weighted by what each adds and taken over inverse squares, is 275 cm⁻¹. That leaves out those under 262 cm⁻¹, which together add only 0.08.", "The lowest optical vibration's kinetic energy is 36% Mn, 35% Zn and 29% S, and the highest one's 95% S.", "For comparison, the crystal was relaxed again and calculated wholly in PBEsol, with a U of 3.9 eV on Mn. Its volume there is 0.4% larger. Its gap on the k-mesh is then 2.15 eV. That gives a mean electronic permittivity of 5.77 and a static one of 8.53, with the lowest vibration at 63 cm⁻¹. That relaxation, and any run in PBEsol with phonons or Berry phases, count in this record's times, but not in its values.", "The remaining notes are on the crystal's structure and ground state.", "A non-collinear magnetic order, of which none was calculated, is likely to be lower.", "In its magnetic order, a distortion strains the crystal by up to 0.2% and shifts atoms by up to 0.02 Å, which is averaged out in the structure that is given.", "Without a U, the gap in r²SCAN of a compound with moments on an open d shell can be several times too narrow."]}, "run_times": {"this_property": ["r²SCAN finite-difference Γ-point phonons with their ground state (16 atoms, 48 k-points, spin-polarised): 5.8 min on 16 vCPUs (Intel Xeon).", "r²SCAN single point with Berry-phase polarisation, 25 runs (16 atoms, 100 k-points, spin-polarised): 16 to 68 s each on 16 vCPUs, summing to 14 min.", "HSE06 single point (16 atoms, 16 k-points, spin-polarised): 35 s on 16 vCPUs (Intel Xeon).", "HSE06 DFPT permittivity and Born charges with their ground state (16 atoms, 16 k-points, spin-polarised): 13 min on 32 vCPUs (AMD EPYC).", "PBEsol+U single point (16 atoms, 36 k-points, spin-polarised): 15 s on 4 vCPUs (AMD EPYC).", "PBEsol+U single point, 2 runs (16 atoms, 108 k-points, spin-polarised): 15 to 16 s each on 16 vCPUs.", "PBEsol+U single point with band energies, 6 runs (16 atoms, 108 k-points, spin-polarised): from 10 s (bands at 5 k-points) to 35 s (bands at 73 k-points) on 16 vCPUs, summing to 2.3 min.", "PBEsol+U DFPT permittivity and Born charges with their ground state (16 atoms, 16 k-points, spin-polarised): 51 s on 16 vCPUs (AMD EPYC).", "PBEsol+U DFPT permittivity and Born charges with their ground state (16 atoms, 48 k-points, further k-points of its own for the field's response, spin-polarised): 1.7 min on 16 vCPUs (Intel Xeon).", "PBEsol+U relaxation (16 atoms, 36 k-points, spin-polarised, 5 steps): 9 s on 16 vCPUs (AMD EPYC).", "PBEsol+U DFPT Γ-point phonons, permittivity and Born charges with their ground state (16 atoms, 48 k-points, further k-points of its own for the field's response, spin-polarised): 3.0 min on 16 vCPUs (Intel Xeon).", "Together these used 15 vCPU-hours."]}}